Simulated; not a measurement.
{"formula": "K2CeCdO4", "space_group": "P2/m", "property": "spin–orbit splittings at the band edges", "method": {"name": "r²SCAN with spin–orbit coupling", "program": "dft", "known_error": "In our tests on 11 semiconductors with no atom heavier than tellurium, r²SCAN's split-off energies were typically 5% under the measured ones (in Carrier and Wei, arXiv:cond-mat/0403409), while its gaps are usually too narrow, and its spin splittings have had only one test against measurement (Sakano et al., arXiv:1205.3005)."}, "notes": ["The bands, and so the gap, were made self-consistent with spin–orbit coupling, with no atom moved.", "The crystal has an inversion, which with time reversal keeps every level twofold, so no band's spins are split.", "Coordinates of k are in the reciprocal axes of the conventional cell.", "The remaining notes are on the crystal's structure and ground state.", "The gap of an oxide of Zn, Cd, In or tetravalent Sn in r²SCAN is often half the real one."], "structure": {"cell": {"a": 5.881, "b": 3.546, "c": 6.525, "beta": 108.47}, "sites": [["K", "1a", 0, 0, 0], ["K", "1e", 0.5, 0.5, 0], ["Ce", "1f", 0, 0.5, 0.5], ["Cd", "1g", 0.5, 0, 0.5], ["O", "2m", 0.214, 0, 0.6962], ["O", "2n", 0.2534, 0.5, 0.3094]], "relaxed_in": "r²SCAN", "starting_structure": "a calculated one from the Alexandria database"}, "values": {"r²SCAN_gap_without_the_coupling_eV": 2.25, "r²SCAN_gap_with_the_coupling_eV": 2.18, "valence_top_at": "zone-boundary point k = (0.5, 0, 0)", "conduction_bottom_at": "zone-boundary point k = (0, 0, 0.5)", "valence_spin_splitting_meV": 0, "valence_spin_splitting_coefficient_α_eV_Å": 0, "conduction_spin_splitting_meV": 0, "conduction_spin_splitting_coefficient_α_eV_Å": 0}, "ground_state": {"method": "r²SCAN", "program": "dft", "energy_above_hull_meV_per_atom": 23, "magnetic_order": "none"}, "notes_on_the_results": {"notes": ["Without the coupling, neither edge is a threefold level that lies clear of the other bands, so no split-off energy is given."]}, "run_times": {"this_property": ["r²SCAN+SOC single point with band energies (8 atoms, 80 k-points, with a search for the band edges over many further k-points): 13 s on 16 vCPUs (Intel Xeon)."]}}